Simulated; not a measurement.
{"formula": "SrPtAuBi2", "space_group": "P2_1/m", "property": "plasma frequency and Fermi velocity", "method": {"name": "r²SCAN+rVV10", "program": "The DFT code and BoltzTraP2 26.3.1", "known_error": "In our tests on 28 metals, its plasma frequencies missed the measured ones by 13% in the median and were mostly too high, most of all in the magnets Fe and FeSn, at 1.7 and 2.6 times the measured."}, "notes": ["BoltzTraP2 interpolated the bands from 1580 irreducible k-points. The sums over the Fermi surface are at 300 K, without spin–orbit coupling. The plasma frequency is Drude's, unscreened. All electrons are taken to have one mean free path λ, which isn't calculated. Correlations that make electrons heavier are left out."], "structure": {"cell": {"a": 4.983, "b": 4.782, "c": 11.008, "beta": 92.09}, "sites": [["Sr", "2e", 0.2112, 0.25, 0.2483], ["Pt", "2e", 0.2524, 0.25, 0.6227], ["Au", "2e", 0.8287, 0.25, 0.9993], ["Bi", "2e", 0.3209, 0.25, 0.8663], ["Bi", "2e", 0.7466, 0.25, 0.5044]], "relaxed_in": "r²SCAN+rVV10", "starting_structure": "a calculated one from the Open Quantum Materials Database"}, "values": {"plasma_frequency_eV": 3.29, "rms_fermi_velocity_1e5_m_per_s": 5.93, "resistivity_times_mean_free_path_1e-16_ohm_m2": 28.9, "lowest_plasma_frequency_eV": 2.35, "highest_plasma_frequency_eV": 4.08, "resistivity_times_mean_free_path_along_best_axis_1e-16_ohm_m2": 19.9, "resistivity_times_mean_free_path_along_worst_axis_1e-16_ohm_m2": 49.8}, "ground_state": {"method": "r²SCAN+rVV10", "program": "dft", "energy_above_hull_meV_per_atom": 47, "magnetic_order": "none"}, "notes_on_the_results": {"notes": ["The plasma frequency is 4.08 eV along b, 3.20 normal to the bc plane and 2.35 along c, with a root mean square of 3.29. On their own k-mesh, these sums have 0.31 states per eV and atom at the Fermi level.", "The resistivity times λ is 19.9 × 10⁻¹⁶ Ω m² along b, 29.9 along a and 49.8 normal to the ab plane, with a harmonic mean of 28.9."]}, "run_times": {"this_property": ["r²SCAN+rVV10 single point with band energies, 8 runs (10 atoms, 168 k-points): from 12 s (bands at 88 k-points) to 31 s (bands at 320 k-points) on 16 vCPUs (AMD EPYC), summing to 3.1 min.", "BoltzTraP2, band interpolation and Boltzmann transport, 4 runs (10 atoms, 6 bands): from 3 s (88 irreducible k-points) to 19 s (1,580 irreducible k-points) on 4 vCPUs (AMD EPYC), summing to 31 s.", "Together these used 52 vCPU-minutes."]}}